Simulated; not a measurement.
{"property": "binding energies and charge levels of a defect pair", "host": "wurtzite AlN", "formula": "AlN", "space_group": "P6_3mc", "defect": "Si on a site of Al next to Zr on a site of Al", "symbol": "Si_Al–Zr_Al", "method": "The defects' values and the gaps are calculated by DFT, and not measured. The main ones are the hybrid HSE06's, with PBE0's and r²SCAN's beside them where those were obtained. The program is the DFT code, a plane-wave PAW code, at 420 eV, with one mean-value k-point in each supercell. In every functional the cell is held at r²SCAN's lattice, and the host's sites and the distances between them are r²SCAN's. At each charge r²SCAN relaxed many starts in the small cell (sites, bonds made or broken, spins and random moves), and the best of those in the main cell. HSE06 then relaxed the best few at the charges that might be stable, with further starts where a carrier might settle on one atom. PBE0, whose gap is wider, relaxed HSE06's lowest states again. Charged cells have Kumagai and Oba's correction (Phys. Rev. B 89, 195205), by our own code, with the static permittivity. Band edges are the perfect crystal's in the same functional, a hybrid's from a coarse mesh plus r²SCAN's change to a fine one, and they aren't shifted to the measured gap. As a check of the size, r²SCAN's lowest structures were relaxed again in the large cell. There is no spin–orbit coupling, dispersion term or vibrational energy. Each run's spin is collinear and fixed. Open shells with no net spin were tried only on dangling bonds in a covalent crystal, or where some moments had turned over by themselves. Holes on separate anions were mostly tried only with parallel spins, so their net spin is undecided.", "known_error": "Against 60 measured levels of pairs, most of them in Si and none a deep one in an oxide, this method's HSE06 missed by 0.09 eV on average and by at most 0.42, so close levels or spins may be in the wrong order, and 14 of the 60 came out metastable or at or beyond a band's edge. Against 18 measured binding energies HSE06 missed by 0.21 eV on average and by at most 0.74, nearly always binding too strongly. Other functionals' values weren't checked against measurements. Levels in wide-gap oxides and nitrides are probably less sure, since they move with the share of exact exchange. The large cell moved about 95% of r²SCAN's levels and bindings by 0.09 eV or less, though it tends to move a layered host's further. Searching 61 defects again, with three times the random moves, found a lower state in HSE06 for 5 of them, by 0.2 to 0.5 eV, and at 7 of 183 stable charges.", "definitions": "The two parts are nearest neighbours of their kinds of site, and an interstitial lies beside its partner or on an atom beside it. A binding energy is the separate parts' energy less the pair's, so it's positive where they attract. At a fixed charge the parts share it in the cheapest way that their counted states allow, which may leave a hole (h⁺) or an electron (e⁻) to the crystal. At a given Fermi level each has its own stable charge, and electrons come and go at that level. A neutral defect is the lowest of its neutral state and its charged ones with their carriers given to the crystal, at the band's edge or self-trapped. Each charge has the lowest sites, shape and spin that were found for it, so a level may join states on unlike sites. Levels are thermodynamic. Stable charges, structures and unlabelled values are HSE06's. A level at or just beyond an edge is of a localised state, and may lie inside the real gap, above all where HSE06's is too narrow. Another functional's values are for the same charges, from its own valence band, and may lie outside its own gap. They're left out where no such state was obtained in it, or its lowest isn't counted. A state isn't counted if a carrier has over 30% of its weight spread on the far half of the atoms, so shallow, hydrogen-like levels are missing, and such a donor or acceptor shows as charged across the gap. Nor is one in which the host breaks down at an extreme charge, by joining its anions with more holes than the parts bring or by further atoms leaving their sites, though most that have a milder charge's shape do count, as do most pairs with v_O at +2. Such states weren't searched in full. A state's energy is its cell's less the perfect cell's, with its electrons exchanged at the valence band's top and no reservoir for its atoms. Its nearest atoms are in Å from its middle. An atom's moment is the spin in its share of the cell, which can be a neighbour's dangling bond's. A small v is a vacancy.", "notes_with_values_in_HSE06_unless_they_name_another_method": ["Some of these results are doubtful; see the notes after them."], "band_gap_eV": {"HSE06": 5.6, "PBE0": 6.32, "r2SCAN": 4.88}, "binding_energies": {"at_fixed_charge": [{"reaction": "Si_Al(+1) + Zr_Al(+1) → Si_Al–Zr_Al(+2)", "binding_eV": {"HSE06": -0.48, "PBE0": -0.48, "r2SCAN": -0.47, "r2SCAN_in_the_large_cell": -0.47}}, {"reaction": "Si_Al(+1) + Zr_Al(0) → Si_Al–Zr_Al(+1)", "binding_eV": {"HSE06": 0.21, "PBE0": 0.21, "r2SCAN": 0.22, "r2SCAN_in_the_large_cell": 0.2}}, {"reaction": "Si_Al(+1) + Zr_Al(-1) → Si_Al–Zr_Al(0)", "binding_eV": {"HSE06": 0.74, "PBE0": 0.74, "r2SCAN": 0.76, "r2SCAN_in_the_large_cell": 0.72}}, {"reaction": "Si_Al(+1) + Zr_Al(-1) + e⁻ → Si_Al–Zr_Al(-1)", "binding_eV": {"HSE06": 1.34}}, {"reaction": "Si_Al(-1) + Zr_Al(-1) → Si_Al–Zr_Al(-2)", "binding_eV": {"HSE06": 1.48, "PBE0": 1.49, "r2SCAN": 1.47, "r2SCAN_in_the_large_cell": 1.47}}], "by_fermi_level_in_HSE06": [{"fermi_level": "the valence band's top", "reaction": "Si_Al(+1) + Zr_Al(+1) → Si_Al–Zr_Al(+2)", "binding_eV": {"HSE06": -0.48}}, {"fermi_level": "mid-gap", "reaction": "Si_Al(+1) + Zr_Al(+1) → Si_Al–Zr_Al(+2)", "binding_eV": {"HSE06": -0.48}}, {"fermi_level": "the conduction band's bottom", "reaction": "Si_Al(-1) + Zr_Al(-1) → Si_Al–Zr_Al(-2)", "binding_eV": {"HSE06": 1.48}}], "between_neutral_defects_in_HSE06": {"binding_eV": {"HSE06": 1.09}, "with_their_carriers_in_the_crystal": ["Si_Al(+1)"]}, "further_apart_in_r2SCAN": {"charge": 2, "about": "Some pairings beyond nearest neighbours, on the nearest pair's kinds of site, each relaxed once at its spin, with no search. A negative energy means that it's bound more strongly.", "pairings": [{"sites_apart_Å": 4.37, "energy_above_the_nearest_pair_eV": {"r2SCAN": -0.12}}, {"sites_apart_Å": 4.37, "energy_above_the_nearest_pair_eV": {"r2SCAN": -0.09}}, {"sites_apart_Å": 4.37, "energy_above_the_nearest_pair_eV": {"r2SCAN": -0.07}}]}}, "stable_charges_in_HSE06": [2, 1, 0, -1, -2], "charge_transition_levels": [{"transition": "(+2/+1)", "above_valence_band_eV": {"HSE06": 3.9, "PBE0": 4.28, "r2SCAN": 3.38, "r2SCAN_in_the_large_cell": 3.4}, "below_conduction_band_in_HSE06_eV": 1.7}, {"transition": "(+1/0)", "above_valence_band_eV": {"HSE06": 4.72, "PBE0": 5.11, "r2SCAN": 4.11, "r2SCAN_in_the_large_cell": 4.12}, "below_conduction_band_in_HSE06_eV": 0.88}, {"transition": "(0/-1)", "above_valence_band_eV": {"HSE06": 4.99, "PBE0": 5.37, "r2SCAN": 4.41, "r2SCAN_in_the_large_cell": 4.39}, "below_conduction_band_in_HSE06_eV": 0.6}, {"transition": "(-1/-2)", "above_valence_band_eV": {"HSE06": 5.34, "PBE0": 5.72, "r2SCAN": 4.79, "r2SCAN_in_the_large_cell": 4.76}, "below_conduction_band_in_HSE06_eV": 0.26}], "parts_alone": {"Si_Al": {"stable_charges_in_HSE06": [1, -1], "charge_transition_levels": [{"transition": "(+1/-1)", "above_valence_band_eV": {"HSE06": 5.54, "PBE0": 5.92, "r2SCAN": 4.95, "r2SCAN_in_the_large_cell": 4.95}, "below_conduction_band_in_HSE06_eV": 0.06}], "levels_of_metastable_charges_between": [{"transition": "(0/-1)", "above_valence_band_eV": {"HSE06": 5.4, "PBE0": 5.77, "r2SCAN": 4.88, "r2SCAN_in_the_large_cell": 4.88}, "below_conduction_band_in_HSE06_eV": 0.2}]}, "Zr_Al": {"stable_charges_in_HSE06": [1, 0, -1], "charge_transition_levels": [{"transition": "(+1/0)", "above_valence_band_eV": {"HSE06": 4.59, "PBE0": 4.97, "r2SCAN": 4.07, "r2SCAN_in_the_large_cell": 4.07}, "below_conduction_band_in_HSE06_eV": 1.01}, {"transition": "(0/-1)", "above_valence_band_eV": {"HSE06": 5.25, "PBE0": 5.64, "r2SCAN": 4.66, "r2SCAN_in_the_large_cell": 4.64}, "below_conduction_band_in_HSE06_eV": 0.35}]}}, "states": [{"method": "HSE06", "charge": 2, "stable_for_fermi_levels_eV": [0.0, 3.9], "net_spin_μB": 0, "structure": "One Si lies on a 4-fold site of Al, with 4 N at 1.75 to 1.78 Å. One Zr lies on a 4-fold site of Al, with 5 N at 2.02 to 2.87 Å. Those two atoms are 3.18 Å apart.", "energy_eV": {"HSE06": -3750.175}, "of_which_Kumagai_Oba_correction_eV": 1.109, "nearest_atoms": ["Si -0.80 -1.38 0.05", "Zr 0.80 1.38 -0.05", "N -2.24 -2.20 -0.51", "N -0.90 0.28 -0.56", "N 0.70 -2.15 -0.51", "N -0.76 -1.32 1.83", "N 2.48 0.41 -0.59", "N 0.81 3.32 -0.59", "N 0.80 1.37 2.00"], "next_state_found": {"method": "HSE06", "higher_by_eV": {"HSE06": 0.02}, "net_spin_μB": 0, "structure": "One Si lies on a 4-fold site of Al, with 4 N at 1.76 to 1.78 Å. One Zr lies on a 4-fold site of Al, with 5 N at 2.02 to 2.88 Å. Those two atoms are 3.21 Å apart."}}, {"method": "HSE06", "charge": 1, "stable_for_fermi_levels_eV": [3.9, 4.72], "net_spin_μB": 1, "structure": "One Si lies on a 4-fold site of Al, with 4 N at 1.73 to 1.79 Å. One Zr lies on a 4-fold site of Al, with 5 N at 2.03 to 2.73 Å. Those two atoms are 3.25 Å apart. Its largest moments, in μB, are 0.60 on Zr.", "energy_eV": {"HSE06": -3746.274}, "of_which_Kumagai_Oba_correction_eV": 0.35, "nearest_atoms": ["Si 1.62 0.01 0.12", "Zr -1.62 -0.01 -0.12", "N 0.30 -0.92 -0.50", "N 3.07 -0.82 -0.45", "N 1.56 0.02 1.90", "N 1.56 1.70 -0.45", "N -3.34 -1.00 -0.54", "N -1.54 2.03 -0.56", "N -1.57 0.01 2.08"], "next_state_found": {"method": "HSE06", "higher_by_eV": {"HSE06": 0.05}, "net_spin_μB": 1, "structure": "One Zr lies on a 4-fold site of Al, with 5 N at 2.04 to 2.75 Å. One Si lies on a 4-fold site of Al, with 4 N at 1.75 to 1.78 Å. Those two atoms are 3.33 Å apart. Its largest moments, in μB, are 0.60 on Zr."}}, {"method": "HSE06", "charge": 0, "stable_for_fermi_levels_eV": [4.72, 4.99], "net_spin_μB": 2, "structure": "One Si lies on a 4-fold site of Al, with 4 N at 1.71 to 1.79 Å. One Zr lies 0.35 Å from a 4-fold site of Al, with 5 N at 2.11 to 2.66 Å. Those two atoms are 3.20 Å apart. Its largest moments, in μB, are 1.04 on Zr and 0.10 on N.", "energy_eV": {"HSE06": -3741.554}, "of_which_Kumagai_Oba_correction_eV": 0, "nearest_atoms": ["Si 1.59 -0.01 0.19", "Zr -1.59 0.01 -0.19", "N 0.34 -0.99 -0.43", "N 3.05 -0.81 -0.39", "N 1.54 0.02 1.97", "N 1.51 1.69 -0.39", "N -1.61 2.10 -0.50", "N -3.42 -1.02 -0.49", "N -1.59 0.02 2.12"], "next_state_found": {"method": "HSE06", "higher_by_eV": {"HSE06": 0.09}, "net_spin_μB": 2, "structure": "One Zr lies 0.30 Å from a 4-fold site of Al, with 5 N at 2.13 to 2.69 Å. One Si lies on a 4-fold site of Al, with 4 N at 1.72 to 1.79 Å. Those two atoms are 3.36 Å apart. Its largest moments, in μB, are 1.09 on Zr and 0.10 on N."}}, {"method": "HSE06", "charge": -1, "stable_for_fermi_levels_eV": [4.99, 5.34], "net_spin_μB": 1, "structure": "One N lies between the sites, with 3 Al at 1.78 to 1.95 Å and 1 Zr at 2.01 Å. One Zr lies 0.42 Å from a 4-fold site of Al, with 5 N at 2.01 to 2.86 Å and 1 Si at 2.58 Å. One Si lies on a 4-fold site of Al, with 3 N at 1.86 Å and 1 Zr at 2.58 Å. A 4-fold site of N is empty, 1.01 Å from the N, 1.56 Å from the Zr and 1.91 Å from the Si. Its largest moments, in μB, are 0.46 on Zr and 0.13 on Si.", "energy_eV": {"HSE06": -3736.559}, "of_which_Kumagai_Oba_correction_eV": 0.042, "nearest_atoms": ["N 0.58 0.34 1.12", "Zr -1.05 -0.61 0.43", "Si 0.18 0.10 -1.73", "Al 1.98 -0.75 0.95", "Al 0.34 2.09 0.95", "N -1.32 -0.76 -2.41", "N 1.75 -0.67 -2.35", "N 0.30 1.85 -2.35", "Al 0.34 0.20 3.05", "N -2.97 0.26 0.11", "N -1.26 -2.71 0.11", "N -1.29 -0.75 2.76", "N 0.28 2.15 2.85", "N 2.01 -0.83 2.85"], "next_state_found": {"method": "HSE06", "higher_by_eV": {"HSE06": 0.32}, "net_spin_μB": 1, "structure": "One Si lies 0.40 Å from a 4-fold site of Al, with 4 N at 1.82 to 2.15 Å, 1 Al at 2.62 Å and 1 Zr at 2.62 Å. One Zr lies on a 4-fold site of Al, with 5 N at 2.05 to 2.79 Å and 1 Si at 2.62 Å. Those two atoms are 2.62 Å apart. Its largest moments, in μB, are 0.50 on Zr."}}, {"method": "HSE06", "charge": -2, "stable_for_fermi_levels_eV": [5.34, 5.6], "net_spin_μB": 0, "structure": "One Zr lies 0.48 Å from a 4-fold site of Al, with 5 N at 2.01 to 2.84 Å and 1 Si at 2.47 Å. One N lies between the sites, with 3 Al at 1.77 to 1.93 Å and 1 Zr at 2.01 Å. One Si lies on a 4-fold site of Al, with 3 N at 1.88 to 1.91 Å and 1 Zr at 2.47 Å. A 4-fold site of N is empty, 1.53 Å from the Zr, 1.02 Å from the N and 1.87 Å from the Si.", "energy_eV": {"HSE06": -3731.223}, "of_which_Kumagai_Oba_correction_eV": 0.478, "nearest_atoms": ["Zr -1.02 -0.59 0.38", "N 0.59 0.34 1.13", "Si 0.15 0.09 -1.69", "Al 1.96 -0.76 0.93", "Al 0.33 2.08 0.94", "N -1.34 -0.77 -2.44", "N 1.78 -0.65 -2.38", "N 0.32 1.86 -2.38", "Al 0.34 0.20 3.05", "N -3.00 0.26 0.12", "N -1.28 -2.74 0.12", "N -1.29 -0.74 2.80", "N 2.01 -0.83 2.85", "N 0.28 2.16 2.85"], "next_state_found": {"method": "HSE06", "higher_by_eV": {"HSE06": 0.07}, "net_spin_μB": 0, "structure": "One N lies between the sites, with 3 Al at 1.77 to 1.94 Å and 1 Zr at 2.01 Å. One Si lies on a 4-fold site of Al, with 3 N at 1.87 to 1.92 Å and 1 Zr at 2.47 Å. One Zr lies 0.48 Å from a 4-fold site of Al, with 5 N at 2.01 to 2.85 Å and 1 Si at 2.47 Å. A 4-fold site of N is empty, 1.01 Å from the N, 1.87 Å from the Si and 1.53 Å from the Zr."}}, {"method": "HSE06", "charge": -3, "stable_for_fermi_levels_eV": null, "net_spin_μB": 1, "structure": "One Zr lies 0.36 Å from a 4-fold site of Al, with 4 N at 2.05 to 2.40 Å and 1 Si at 2.53 Å. One Si lies 0.31 Å from a 4-fold site of Al, with 3 N at 1.79 to 1.98 Å and 1 Zr at 2.53 Å. Those two atoms are 2.53 Å apart. Of the host's other atoms, these have drawn together: Al–N from 3.08 to 1.97 Å. Its largest moments, in μB, are 0.30 on Zr and 0.12 on N.", "energy_eV": {"HSE06": -3724.937}, "of_which_Kumagai_Oba_correction_eV": 1.272}], "search": {"charges_tried": [-4, -3, -2, -1, 0, 1, 2, 3, 4], "r2SCAN_relaxations_in_the_small_cell": 510, "r2SCAN_relaxations_in_the_main_cell": 50, "HSE06_relaxations": 22}, "host_crystal": {"lattice": "relaxed in r²SCAN", "primitive_cell_Å": ["3.1066 0.0000 0.0000", "-1.5533 2.6904 0.0000", "0.0000 0.0000 4.9785"], "atoms_Å": ["Al 0.0000 1.7936 0.0010", "Al 1.5533 0.8968 2.4902", "N 0.0000 1.7936 1.9008", "N 1.5533 0.8968 4.3900"], "static_permittivity_in_r2SCAN_xx_yy_zz": [7.7, 7.7, 9.1], "supercells": {"small": {"atoms": 72, "nearest_image_Å": 9.6}, "main": {"atoms": 160, "nearest_image_Å": 12.4, "matrix": [[-4, 0, 0], [1, -2, 2], [2, 5, 0]], "k_point": [0.188, 0.145, 0.25]}, "large": {"atoms": 320, "nearest_image_Å": 15.9}}}, "notes_on_the_results": {"notes_with_values_in_HSE06_unless_they_name_another_method": ["Si_Al–Zr_Al(-1) has more of the host's atoms off their sites than at +2, so its further carriers may be held by the rearranged host as much as by the defect.", "Si_Al–Zr_Al(-2) has more of the host's atoms off their sites than at +2, so its further carriers may be held by the rearranged host as much as by the defect."]}, "run_times": ["search of many r²SCAN relaxations, four at a time, in the small cell, 13 runs (72 atoms): 375 to 930 s each on 16 vCPUs (AMD EPYC).", "r²SCAN relaxation, in the main cell, 54 runs: 26 to 325 s each on 8 vCPUs (AMD EPYC, Intel Xeon).", "HSE06 band edges, in the primitive cell (4 atoms): 8 s on 32 vCPUs (AMD EPYC).", "r²SCAN band edges, in the primitive cell, 2 runs (4 atoms): 6 to 10 s each on 32 vCPUs (AMD EPYC).", "HSE06 relaxation, in the main cell, 23 runs: 5 to 11 s each on one H100.", "r²SCAN relaxation, in the large cell: 29 s on 32 vCPUs (AMD EPYC).", "r²SCAN relaxation, in the large cell, 5 runs: 5 to 7 s each on one H100.", "PBE0 relaxation, in the main cell, 6 runs: 4 to 8 s each on one H100.", "PBE0 band edges, in the primitive cell (4 atoms): 9 s on 32 vCPUs (AMD EPYC)."]}